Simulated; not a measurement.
{"formula": "In2O3", "space_group": "Ia-3", "property": "point defect", "of": {"defect": "Y on In's site", "site": ["In", "24d", 0.2839, 0, 0.25]}, "method": {"name": "r²SCAN supercell at one k-point, searched from several starting structures in PBEsol, corrected for its size, and set against HSE06's band edges, with the energies of the states that are stable or nearly so from a larger supercell of 160 atoms", "program": "VASP 6.6.1, with our DFT code for the band edges and the permittivity, and pydefect 0.10.1 for the correction", "known_error": "This sort of defect wasn't checked systematically, but donors' levels deeper than 0.1 eV were 0.4 eV from measured ones on average, and anion vacancies' 0.6 eV; formation energies were 0.5 eV off for Schottky and Frenkel pairs, nearly all in halides, and a like calculation of neutral oxygen vacancies was 0.8 eV off; those tests had no larger supercell."}, "notes": ["O₂ is taken as no richer than at 1000 K and 1 bar, and all else is at 0 K.", "The remaining notes are on the crystal's structure and ground state.", "The gap of an oxide of Zn, Cd, In or tetravalent Sn in r²SCAN is often half the real one."], "caution": "Some of these results are doubtful; see the notes after them.", "structure": {"cell": {"a": 10.158}, "sites": [["In", "8a", 0, 0, 0], ["In", "24d", 0.2839, 0, 0.25], ["O", "48e", 0.0954, 0.1402, 0.6321]], "relaxed_in": "r²SCAN", "starting_structure": "a measured one from the Crystallography Open Database"}, "values": {"host_band_gap_eV": 2.6, "stable_charges": [0], "further_charges_may_be_stable": true, "transition_levels": [], "formation_energy_with_fermi_level_at_valence_band_top_eV": {"0": 0.25}, "formation_energy_with_fermi_level_in_mid_gap_eV": 0.25, "growth_for_these_energies": {"favours_the_defect": "most", "chemical_potentials_from_elements_at_0_K_eV": {"Y": -5.08, "In": -0.03}, "in_equilibrium_with": ["solid Y₂O₃ from the Materials Project"]}}, "ground_state": {"method": "r²SCAN", "program": "our DFT code", "energy_above_hull_meV_per_atom": 0, "magnetic_order": "none"}, "notes_on_the_results": {"notes": ["Charges from +2 to −2 were calculated, in a supercell of 80 atoms whose images lie 10.2 Å apart. There, at one mean-value k-point, away from Γ, VASP relaxed 45 defect structures with PBEsol, and then, with r²SCAN, the best at each charge that the defect held. A relaxation stops, often at its first step in the second functional, once it is predicted to gain under 4 meV more in the first or 8 meV in the second, and that gain is counted. One that runs out of steps may have up to 50 meV left. The size correction (after Kumagai and Oba) uses a static permittivity of 10.5. Each of two sites of In had its own search through the charges. The numbers here are for the site In2, on which the defect costs least in r²SCAN, to within 0.1 eV, in mid-gap.", "Aligned by the mean electrostatic potential, HSE06's valence-band top lies 0.72 eV below r²SCAN's, and its conduction-band bottom 0.21 eV above r²SCAN's, whose gap is 1.66 eV with the supercell's settings. Unless it is said below, a deep level stays put while those edges move, so its depth changes by that edge's shift.", "With r²SCAN, VASP also relaxed the states that are stable or nearly so in a larger supercell, of 160 atoms whose images lie 14.4 Å apart, and corrected them likewise. That changed their energies by +0.01 eV at +2, +0.04 eV at +1 with the hole trapped and 0.00 eV at 0. The results include those changes, while the structures, the relaxation that follows a capture and any other state's energy are the first cell's. Counting from the valence-band top, the first cell alone gave (+2/+1) at 0.31 eV; (+1/0) at 0.39 eV. Not all of that is settled.", "At a charge of 0, it has 6 O at 2.20 to 2.31 Å, where In had 6 O at 2.14 to 2.23 Å. At a charge of +2, it has 6 O at 2.20 to 2.23 Å, where In had 6 O at 2.14 to 2.23 Å, and 2 O atoms have moved 0.8 Å off their sites, and two O have formed a bond of 1.53 Å. At a charge of +1 the defect has the localised hole. It is shared by two O, which close from 2.91 to 2.61 Å and hold 38% of its orbital each.", "The following capture's numbers are only for information, and aren't settled, since the energy of one of its two charges isn't. At a charge of +1 the defect can capture an electron from the conduction-band bottom, which frees 2.25 eV. The atoms then move, by 2.3 amu^½ Å in mass-weighted distance, and give 0.93 eV to phonons, so the emission peaks at 1.32 eV. Of that relaxation, 0.23 eV is the correction for the cell's size, mostly for the ions' polarisation beyond it. The motion and its forces are only those within the cell. By the forces that set off that motion, the phonons' mean energy is 49 meV, and so the Huang–Rhys factor is 19. That makes the band 0.50 eV wide at half its height in the cold, and 0.58 eV at 300 K. The two states' parabolas cross 0.47 eV up, which is the classical barrier to capture without light. Any error in HSE06's gap passes into these energies.", "The levels on the other site are only for information, and are from r²SCAN's energies in the first supercell, counted from HSE06's valence-band top. On In1 it costs 0.08 eV more in mid-gap, and has (+1/0) at 0.36 eV.", "A hole traps itself beside it by 0.34 eV, and in the perfect crystal by 0.34 eV, so the defect hardly binds it, and the energy and levels at a charge of +1 aren't counted. Whether a charge more positive than 0 is stable isn't known, since that turns on an energy that this method can't give.", "These numbers aren't settled, and are only for information. With the Fermi level at the valence-band top, the formation energy came out at −0.44 eV at a charge of +2 and −0.10 eV at +1. A localised carrier's energy is from an orbital of the distorted cell without it, and moves with its band edge from r²SCAN to HSE06. Counted from the valence-band top, the runs put the level (+2/+1) at 0.34 eV and the level (+1/0) at 0.34 eV.", "An electron that might trap itself beside it wasn't sought. This Y has no valence electron left to give once the defect's charge is 0, so at +2 the further holes are on the host's atoms. Only the nearest neighbours are listed, so longer bonds may be left out. An element's sites are numbered in the order in which the structure lists them. HSE06 often makes so wide a gap too narrow, by a few tenths of an eV or, in the widest, by over 2 eV, so levels may lie further from one edge or both than is given, and one just inside the true gap may be missed. The edges' error also passes into the formation energies of charged states, and of those with a shallow or localised carrier.", "This defect has settled charges or levels only in r²SCAN, so no other functional confirms them. The defect wasn't calculated in DD-RSH-CAM.", "Across a series of dopants on In's site in this crystal, r²SCAN and HSE06 mostly agree on the trend of the levels that both give as values. Among 13 dopants, 40 pairs of those levels have the same charges and lie at least 5% of the gap apart in some functional, and both put 38 of these pairs in the same order. That leaves out any level that one of them doesn't settle, on which they may agree less. On whether a dopant can turn positive, negative, both or neither anywhere in the gap, they agree for 12 of the 14 whose stable charges both give. DD-RSH-CAM has too few of those levels to be compared."]}, "run_times": {"this_property": ["Our DFT code, r²SCAN single point (40 atoms, 3×3×3 k-mesh): 7 s on 4 vCPUs (AMD EPYC).", "Our DFT code, HSE06 single point with band energies (40 atoms, 3×3×3 k-mesh, bands at 4 k-points): 1.7 min on 32 vCPUs (AMD EPYC).", "Our DFT code, r²SCAN single point with band energies (40 atoms, 32 k-points, bands at 4 k-points): 18 s on 4 vCPUs (AMD EPYC).", "Our DFT code, r²SCAN DFPT Γ-point phonons, permittivity and Born charges with their ground state (40 atoms, 3×3×3 k-mesh, further k-points of its own for the field's response): 2.6 min on 16 vCPUs (AMD EPYC).", "pydefect, finite-size charge corrections, 53 runs: 2 to 5 s each on 4 vCPUs (Intel Xeon), summing to 2.2 min.", "Its runs, timed or not, include those on the perfect crystal, and any on an element, but not those behind its hull of competing phases."]}}